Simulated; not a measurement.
{"formula": "ScHf3Pd4", "space_group": "Pm", "property": "optical response and colour of a metal", "method": {"name": "r²SCAN", "program": "dft", "known_error": "In our tests on 21 metals, its reflectance near 633 nm missed the measured one by 4 percentage points in the median, but by 19 to 28 in copper, TiN and AuAl₂, and in an earlier test by 38 in VN."}, "notes": ["The spectrum is that of independent particles, without local fields or spin–orbit coupling. The free electrons' damping isn't calculated, but taken as 0.1 eV. The transitions between bands are smeared by 0.1 eV, and their lifetimes, which would smooth peaks and dips, are left out.", "A reflectance is a flat surface's at normal incidence, and the colour is that of its mirror reflection in daylight. They and ε are means over polarisations. The film is free-standing and has that mean ε, and the sunlight is AM1.5G. The sphere is far smaller than the wavelength, and a value for a range is a mean over photon energy.", "The lowest plasmon is taken as the first energy at which ε₁ rises through zero with an ε₂ under 2, or under 5 if that zero is sharp. The strongest peak of energy loss can lie far higher. Over 8 eV ε₁ often grazes zero, so the plasmon can be many eV wide, and another zero could have counted. Its energy hasn't been tested against measurement."], "values": {"unscreened_plasma_energy_of_free_electrons_eV": 3.06, "least_unscreened_plasma_energy_over_polarisations_eV": 2.76, "polarisation_of_plasmon_and_onset": "in the direction in which the crystal conducts best", "lowest_plasmon_eV": 12.44, "interband_onset_eV": null, "reflectance_percent": {"450 nm": 42, "550 nm": 49, "633 nm": 51, "650 nm": 51}, "permittivity_at_633_nm": {"ε1": -0.83, "ε2": 17}, "interband_ε2": {"0.5 eV": 80, "0.75 eV": 50, "1 eV": 31, "1.25 eV": 27, "1.5 eV": 22, "2 eV": 17, "3 eV": 8.9, "5 eV": 9.9}, "plasmonic_quality_−ε1/ε2_at_633_nm": 0.05, "colour_CIELAB": {"L*": 76, "a*": -1, "b*": 7, "C*": 8}, "sunlight_absorbed_by_an_opaque_piece_percent": 44, "daylight_through_a_10_nm_film_percent": 30, "width_of_hyperbolic_range_eV": 0.0, "absorption_of_a_small_sphere_in_water_um2_per_um3": {"400 to 700 nm": 19, "700 to 1350 nm": 6.2}, "mean_interband_ε2_from_800_to_2500_nm": 39}, "structure": {"cell": {"a": 5.241, "b": 4.46, "c": 6.356, "beta": 90.47}, "sites": [["Sc", "1a", 0, 0, 0], ["Hf", "1a", 0.2036, 0, 0.499], ["Hf", "1b", 0.4996, 0.5, 0.1372], ["Hf", "1b", 0.6976, 0.5, 0.634], ["Pd", "1a", 0.5064, 0, 0.8613], ["Pd", "1a", 0.6891, 0, 0.3574], ["Pd", "1b", 0.0121, 0.5, 0.2842], ["Pd", "1b", 0.1899, 0.5, 0.7716]], "relaxed_in": "r²SCAN", "starting_structure": "a guess, made by putting other elements into another crystal's structure, and relaxing or resizing it with learned potentials"}, "ground_state": {"method": "r²SCAN", "program": "dft", "energy_above_hull_meV_per_atom": 19, "magnetic_order": "none"}, "notes_on_the_results": {"notes": ["The free electrons' plasma energy is 3.06 eV (3.3 nearly perpendicular to the ab plane, 3.1 along b and 2.8 at 8° from a). The plasmon is given for light polarised in the direction in which the crystal conducts best. That polarisation's ε₁ first rises through zero at 2.80 eV, but with an ε₂ of 10 that is too damped to count as a plasmon. The lowest zero that is sharp, or has little loss, is the plasmon at 12.44 eV.", "Up to 8 eV, the mean ε₂ of the transitions between bands has a local peak of 12 at 4.6 eV. For light polarised in the direction in which the crystal conducts best, the ε₂ of the transitions between bands is already over 1 at 0.3 eV, the lowest energy that is looked at, so no onset is given. A clear window, in which it stays under 1 just above the plasmon, is looked for only where the plasmon lies under 5 eV.", "At 633 nm, by axis, ε is −4.1 + 20i at 13° from c, 0.32 + 21i at 13° from a and 1.3 + 12i along b. Depending on the polarisation, the reflectance runs from 43 to 58%, a contrast of 15 points.", "The absorption of a small sphere of it in water has no strong, clear peak between 0.5 and 5 eV, but rises to 48 μm² per μm³ by 5 eV. The sphere's plasmon needs ε₁ near −3.5 and a small ε₂.", "From 1.79 eV to 2.99 eV, ε₁ is negative for one polarisation and positive for another, and that is the widest of several such stretches. But to count as hyperbolic it has to be larger in size than ε₂ in both, and no such range is 0.05 eV wide. Within that stretch it comes nearest at 2.60 eV, where ε is −5.1 + 12i at 9° from a and 3.9 + 9.2i along b."]}, "run_times": {"this_property": ["r²SCAN single point with independent-particle optics (8 atoms, 392 k-points, 196-point k-mesh for the optics, 165 bands, k·p interpolation between the k-points): 3.7 min on 4 vCPUs (AMD EPYC)."]}}